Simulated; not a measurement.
{"series": "decomposition of an adsorbed fragment, as a guest atom changes (reaction: BH₂* → BH* + H*; crystal: Si; face: (001)-2×1; cover of the other sites: none; other atom's group: H; at the two atoms of one dimer (Si–BH₂ and Si–H))", "what_changes": "a guest atom", "about": "These values are gathered from the members' own records, and the series may have further members that aren't given here. A pair of members is compared in the methods that have both. The methods disagree on it if two put it in opposite orders, each by more than any stated margin, and it's otherwise too close to tell if one is within that margin. Signs are counted likewise. A percentage is null where the mean size is within the margin. Agreement between methods doesn't show that they're right.", "quantities": [{"quantity": "the barrier from the lowest earlier minimum on the surface to the saddle, in eV"}, {"quantity": "the largest rise on the whole way from the reactants to the products, any desorption included, in eV"}, {"quantity": "the reaction energy, in eV", "methods_and_checks": ["Plane-wave PAW DFT on slabs in the DFT code, with no zero-point terms. A learned potential proposed the structures, r²SCAN+rVV10 converged them, and any other method is a single point on those. This sort of step missed our check against measurements. Against a barrier that we estimated from the measured lifetime of SiH₃ on Si(001) and an assumed prefactor, with zero-point terms added and the lowest of our mechanisms, r²SCAN+rVV10 was 0.34 eV too low (36% of its size). On the same structures the error was 0.34 eV (37%) in HSE06-D3(BJ), 0.53 eV (56%) in rev-vdW-DF2, 0.40 eV (43%) in RPBE. RPBE has no dispersion term, so can put a state that dispersion binds, as it does a large adsorbed molecule, far too high. The methods' agreement is therefore also counted without it."], "members": [{"member": "none", "note": "Its own record lists a doubt. In one of its states a bare dimer is flat, and the methods disagree on what that costs.", "r²SCAN+rVV10": -0.77, "HSE06-D3(BJ)": -0.69, "rev-vdW-DF2": -0.63, "RPBE": -0.64}, {"member": "with one C atom in the nearest like top site that isn't bonded to the site", "note": "Its own record lists a doubt.", "r²SCAN+rVV10": -0.85, "HSE06-D3(BJ)": -0.67, "rev-vdW-DF2": -0.66, "RPBE": -0.65}, {"member": "with one C atom just under the site", "note": "Its own record lists a doubt.", "r²SCAN+rVV10": -0.24, "HSE06-D3(BJ)": -0.16, "rev-vdW-DF2": -0.15, "RPBE": -0.16}, {"member": "with one Ge atom in the nearest like top site that isn't bonded to the site", "note": "Its own record lists a doubt. In one of its states a bare dimer is flat, and the methods disagree on what that costs.", "r²SCAN+rVV10": -0.78, "HSE06-D3(BJ)": -0.69, "rev-vdW-DF2": -0.64, "RPBE": -0.64}, {"member": "with one Ge atom just under the site", "note": "Its own record lists a doubt.", "r²SCAN+rVV10": -0.79, "HSE06-D3(BJ)": -0.71, "rev-vdW-DF2": -0.65, "RPBE": -0.66}, {"member": "with one P atom in the nearest like top site that isn't bonded to the site", "note": "Its own record lists a doubt. In one of its states a bare dimer is flat, and the methods disagree on what that costs.", "r²SCAN+rVV10": -0.75, "HSE06-D3(BJ)": -0.67, "rev-vdW-DF2": -0.6, "RPBE": -0.61}, {"member": "with one P atom just under the site", "note": "Its own record lists a doubt.", "r²SCAN+rVV10": -0.47, "HSE06-D3(BJ)": -0.39, "rev-vdW-DF2": -0.34, "RPBE": -0.29}], "agreement": {"margin": 0.03, "all methods but RPBE": {"on_each_member's_sign": {"agree": 7, "disagree": 0}, "on_each_pair's_order": {"agree": 12, "disagree": 1, "too_close_to_tell": 8}}, "all methods": {"on_each_member's_sign": {"agree": 7, "disagree": 0}, "on_each_pair's_order": {"agree": 12, "disagree": 1, "too_close_to_tell": 8}}, "HSE06-D3(BJ) against r²SCAN+rVV10": {"on_each_member's_sign": {"agree": 7, "disagree": 0}, "on_each_pair's_order": {"agree": 12, "disagree": 1, "too_close_to_tell": 8}, "mean_difference": 0.0957, "mean_absolute_difference_as_percent_of_the_mean_size": 14.4, "mean_absolute_difference_in_changes_between_members_as_percent_of_their_mean_size": 12.8}, "rev-vdW-DF2 against r²SCAN+rVV10": {"on_each_member's_sign": {"agree": 7, "disagree": 0}, "on_each_pair's_order": {"agree": 13, "disagree": 0, "too_close_to_tell": 8}, "mean_difference": 0.14, "mean_absolute_difference_as_percent_of_the_mean_size": 21.1, "mean_absolute_difference_in_changes_between_members_as_percent_of_their_mean_size": 13.6}, "RPBE against r²SCAN+rVV10": {"on_each_member's_sign": {"agree": 7, "disagree": 0}, "on_each_pair's_order": {"agree": 13, "disagree": 0, "too_close_to_tell": 8}, "mean_difference": 0.143, "mean_absolute_difference_as_percent_of_the_mean_size": 21.5, "mean_absolute_difference_in_changes_between_members_as_percent_of_their_mean_size": 18.8}}}]}